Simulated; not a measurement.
{"formula": "VCo6Zn5", "space_group": "Cmmm", "property": "Bader charges", "method": {"name": "r²SCAN, with Bader's analysis of the density", "program": "our DFT code", "known_error": "In our tests on over 100 crystals, our DFT code's and VASP's mean charges of an element differed by 0.01 e in the median, and by about 0.3 e at most, in perchlorates, where our DFT code's match a calculation with all the electrons."}, "notes": ["Sites are numbered by element in the order of the structure's list, and are given only where an element's atoms differ by 0.05 e or more.", "A Bader charge is not an oxidation state: in a salt it's usually smaller, and in an alloy it also counts how the atoms share the space.", "Our own script averages the atoms' charges, and gives any maximum of the density on a bond between two like atoms of a non-metal or metalloid to those atoms.", "Electrons between the atoms, as in an electride, count as an atom's unless the density has a maximum there.", "The remaining notes are on the crystal's structure and ground state.", "r²SCAN puts the magnetic metals Cr, Fe and Co too low in energy beside many of their compounds, so one that has been made can seem unstable, most of all where that element is among its competing phases.", "r²SCAN can give a metal moments that are too large, or that the real one lacks, and can choose the wrong order."], "structure": {"cell": {"a": 4.061, "b": 12.199, "c": 5.688}, "sites": [["V", "2a", 0, 0, 0], ["Co", "4l", 0, 0.5, 0.2418], ["Co", "8n", 0, 0.1639, 0.248], ["Zn", "2d", 0, 0, 0.5], ["Zn", "4i", 0, 0.333, 0], ["Zn", "4j", 0, 0.3349, 0.5]], "relaxed_in": "r²SCAN", "starting_structure": "a calculated one from the Alexandria database"}, "values": {"mean_charges_e": {"V": 1.02, "Co": -0.25, "Zn": 0.1}, "charges_of_unlike_sites_e": {"Co1": -0.32, "Co2": -0.22}, "mean_basin_volumes_Å3": {"V": 9.6, "Co": 12.3, "Zn": 11.5}}, "ground_state": {"method": "r²SCAN", "program": "our DFT code", "energy_above_hull_meV_per_atom": 100, "magnetic_order": "antiferromagnetic"}, "run_times": {"this_property": ["Our DFT code, r²SCAN single point with Bader charges (24 atoms, 324 k-points, spin-polarised): 1.9 min on 16 vCPUs (Intel Xeon)."]}}